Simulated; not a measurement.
{"fragment": "OH", "formula": "HO", "covered_by": "OH*, 8 in the cell, or 5.1 a nm²", "face": "IrSi(011)", "about": "Part of a network of reactions for the thermal atomic layer deposition of IrSi on itself. The slab was cut from the crystal at rev-vdW-DF2's lattice (a = 5.556, b = 3.295, c = 6.265 Å), and is 7.4 Å thick, with its lowest 50% of atoms held and Si outermost. In rev-vdW-DF2 it had the lowest surface energy, by only 1 to 3%, of 38 endings of 9 low-index faces that aren't polar, each in its smallest cell, at chemical potentials midway between those of the film's equilibria with its two neighbouring solids. In rev-vdW-DF2's tests of this slab with Cl, CO and an adatom, a finer k-mesh than the energies' moved an energy of adsorption by up to 0.03 eV (1.6%), and more held layers by 0.07 eV (4.1%), where the percentages are of those energies' mean size.", "method": "Plane-wave PAW DFT in our DFT code. rev-vdW-DF2 made the structures and vibrations, from starts that learned potentials proposed, and r²SCAN+rVV10, optB88-vdW and RPBE are single points on those structures. optB88-vdW is close kin to rev-vdW-DF2, so their agreement shows little. RPBE has no dispersion, so it binds large fragments too weakly, to the slab and to each other. A star marks what is adsorbed. Energies are electronic, with no zero-point energy unless they say so. PET-MAD ran with D3 dispersion. The slab is Ir48Si48, with its lowest 48 atoms held, in a cell of 1.57 nm² by 22.5 Å, with a dipole correction. Its k-mesh is 2×2 shifted for structures and 2×2 shifted for energies, which are extrapolated from a Gaussian smearing of 0.2 eV. Each energy had a search for lower electronic states. rev-vdW-DF2's also tested for a magnet, and the other methods have spin only where it found one. In a bond or a structure the slab's atoms are marked (s) and the layer's (l), and z is from the slab's highest atom under the layer alone. Atoms count as bonded within 1.22 times the sum of their covalent radii plus 0.1 Å, and hollows of different stacking aren't told apart. Wavenumbers are with the slab held still, so by the reduced mass the stretch of a bond to one of its atoms is too low, by up to about half where that atom is much the lighter. The layer is held still too, so the stretch of a heavy atom's bond to one of its light atoms can be several times too low. The layer's copies are spectators, and whatever the equation names is added to them. Every structure has that same count, which stay whole on the slab but are arranged anew, and its energy is taken against the layer alone, as its own search arranged it, which needn't be the lowest way. What is added can squeeze the spectators into the rest of a small cell, which can cost more than on a wide face at this coverage. Only a metal atom that is added, bare or in a complex, may bond to spectators, and not if one of its ligands is their like. Any other bond to one counts as another species, and so as another step. Whether such a layer would form, or last at a process's temperature, isn't tested here.", "the_layer_alone_in_rev-vdW-DF2": {"copies_by_their_bonds": {"O to 1 Si": 8}}, "known_errors": ["Against 9 binding energies of H, O and small molecules on Ru, Rh and Ir, derived from measurements, the mean absolute error was 0.33 eV (29% of the mean size) in rev-vdW-DF2, 0.49 (43%) in r²SCAN+rVV10, 0.33 (29%) in optB88-vdW and 0.29 (25%) in RPBE. In rev-vdW-DF2, all of them were too strong. RPBE's error is mostly that of NH₃ and two alkanes, which it binds too weakly or not at all. In rev-vdW-DF2, 7 differences between them of over 0.2 eV (0.61 on average) were 25% off, and 100% had the right sign. So rev-vdW-DF2 missed our pass mark (0.2 eV and 25%, with differences under 50% off and 85% right in sign). Trends between faces are barely tested. No measured case had a halogen, a precursor or a large ligand, or was on Mo or a compound.", "That check is of clean faces. Among spectators only two values were checked, water's binding among O on Ru and CO's barrier to burning among O on Rh (with 0.44 of a layer, against the measured 0.5), and the mean absolute error was 0.18 eV (20% of the mean size) in rev-vdW-DF2, 0.33 (37%) in r²SCAN+rVV10, 0.18 (21%) in optB88-vdW and 0.27 (30%) in RPBE. These are too few for a pass.", "A lower arrangement may exist. A fragment that is no step's reactant has seldom had such a start.", "Of 161 random states and tops on covered faces, a search twice as long from another seed found one lower by over 0.1 eV for 29 (18%), by 1.12 eV at most, and only a higher one for 25. It found one for 1 of the 2 that had none.", "In 14 random cases with no spin in the narrower cells, VASP's r²SCAN+rVV10 gave the saddles' heights over their two ends within 0.008 eV of this program's on average (1.0% of their mean size), and 0.04 eV at worst."], "search": "The learned potential PET-MAD relaxed 64 starts, and then 32 changes to the lowest. Some were set aside, as a spectator broke up (9 starts). Another learned potential relaxed the lowest again. DFT relaxed 5 of the proposed structures.", "reaction": "H2O(g) → OH* + 0.5 H2(g)", "its_energy_eV": {"covered": {"rev-vdW-DF2": -0.07, "r²SCAN+rVV10": -0.13, "optB88-vdW": -0.15, "RPBE": 0.47, "range": "0.62 eV, 302% of their mean size (0.08 eV without RPBE)", "signs": "differ, but only by RPBE's"}, "clean": {"rev-vdW-DF2": -1.25, "r²SCAN+rVV10": -1.43, "optB88-vdW": -1.3, "RPBE": -0.97}}, "rise_from_the_clean_face_eV": {"rev-vdW-DF2": 1.18, "r²SCAN+rVV10": 1.3, "optB88-vdW": 1.15, "RPBE": 1.44, "range": "0.29 eV, 23% of their mean size (0.15 eV without RPBE)", "signs": "agree"}, "in_rev-vdW-DF2": {"bonded": "O to 1 Si", "bonded_on_the_clean_face": "O to 1 Si", "bonds_to_the_slab_Å": {"O1–Si(s)": [1.65]}, "own_bonds_Å": {"O1–H2": 0.99}, "bader_charge_e": -0.8, "bader_charges_e": {"O1": -1.4, "H2": 0.61}, "work_function_eV": {"the_layer_alone": 4.98, "with_it": 4.96}, "to_the_nearest_spectators_Å": ["H2–O(l) 1.93", "O1–H(l) 2.88", "H2–O(l) 4.19"], "structure_Å": "O1 0.00 0.00 1.65; H2 0.48 0.79 1.99; Si(s) 0.08 -0.12 0.00; O(l) 1.62 2.35 1.84; H(l) -0.77 -2.74 2.10; O(l) 3.98 2.83 0.90"}, "run_times": ["a search for a fragment's layers with the learned potential PET-MAD (152 atoms): 7,914 s on 16 vCPUs (AMD EPYC).", "anneals by molecular dynamics, and relaxations with a learned potential, and not DFT, 2 runs (112 to 114 atoms): 119 to 123 s each on one shared H100.", "relaxations with a learned potential, and not DFT, 3 runs (112 to 114 atoms): 1 to 2 s each on one shared H100.", "rev-vdW-DF2 relaxation of a slab in our DFT code, 14 runs (112 to 114 atoms): 36 to 510 s each on 16 vCPUs (AMD EPYC, Intel Xeon).", "rev-vdW-DF2 single point on a slab in our DFT code, with a search for lower electronic states, 5 runs (112 to 114 atoms): 70 to 690 s each on 16 vCPUs (AMD EPYC, Intel Xeon).", "a search for a fragment's poses with the learned potential PET-MAD (98 atoms): 213 s on 16 vCPUs (Intel Xeon).", "a search for a fragment's poses among spectators with the learned potential PET-MAD (114 atoms): 532 s on 16 vCPUs (AMD EPYC).", "r²SCAN+rVV10 single point on a slab in our DFT code, with a search for lower electronic states, 2 runs (112 to 114 atoms): 130 to 152 s each on 16 vCPUs (AMD EPYC).", "optB88-vdW single point on a slab in our DFT code, with a search for lower electronic states, 2 runs (112 to 114 atoms): 56 to 70 s each on 16 vCPUs (AMD EPYC, Intel Xeon).", "RPBE single point on a slab in our DFT code, with a search for lower electronic states, 2 runs (112 to 114 atoms): 30 to 92 s each on 16 vCPUs (AMD EPYC, Intel Xeon).", "rev-vdW-DF2 force constants of an adsorbate by finite differences in our DFT code (114 atoms): 437 s on 16 vCPUs (Intel Xeon)."]}